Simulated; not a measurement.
{"formula": "MnRhAs2", "space_group": "Pmc2_1", "property": "electric field gradients and quadrupole couplings", "method": {"name": "r²SCAN", "program": "dft", "known_error": "In our tests on 74 crystals, none a known magnet or with a U, 83 quadrupole couplings lay typically 10% from the measured ones, but small ones can be far off, and in four salts with nearly degenerate d orbitals Fe's Mössbauer splittings were mostly 1.6 to 3 times too large."}, "notes": ["The gradients are for atoms at rest. Vzz is the tensor's principal value of largest size. A coupling is the size of eQVzz/h, for the isotope's tabulated quadrupole moment Q (Stone, IAEA, INDC(NDS)-0833, 2021). A site's number counts its element's sites in the structure's order.", "The gradients are those of the magnetic state, whose order, uneven filling of the orbitals or slight distortion can give a site a gradient or an asymmetry that the structure's symmetry forbids. Where it makes a site's atoms differ, the largest is given. An NQR line leaves out the hyperfine field of that order, which would split it.", "The remaining notes are on the crystal's structure and ground state.", "r²SCAN can give a metal moments that are too large, or that the real one lacks, and can choose the wrong order."], "caution": "Some of these results are doubtful; see the notes after them.", "values": {"sites": {"Mn": {"Vzz_1e21_V_per_m2": -2.22, "asymmetry": 0.26, "isotope": "55Mn", "quadrupole_coupling_size_MHz": 17.7, "highest_NQR_line_MHz": 5.24}, "Rh": {"Vzz_1e21_V_per_m2": -1.6, "asymmetry": 0.99}, "As1": {"Vzz_1e21_V_per_m2": -5.05, "asymmetry": 0.67, "Vzz_axis": "towards a neighbouring Mn", "isotope": "75As", "quadrupole_coupling_size_MHz": 38.0, "highest_NQR_line_MHz": 20.3}, "As2": {"Vzz_1e21_V_per_m2": 9.08, "asymmetry": 0.49, "Vzz_axis": "at 85° to its shortest bond (to Rh)", "isotope": "75As", "quadrupole_coupling_size_MHz": 68.3, "highest_NQR_line_MHz": 35.5}}}, "structure": {"cell": {"a": 3.623, "b": 6.198, "c": 5.664}, "sites": [["Mn", "2a", 0, 0.0422, 0], ["Rh", "2b", 0.5, 0.4526, 0.0107], ["As", "2a", 0, 0.3363, 0.2992], ["As", "2b", 0.5, 0.1674, 0.7104]], "relaxed_in": "r²SCAN", "starting_structure": "a calculated one from the Open Quantum Materials Database"}, "ground_state": {"method": "r²SCAN", "program": "dft", "energy_above_hull_meV_per_atom": 74, "magnetic_order": "antiferromagnetic"}, "notes_on_the_results": {"notes": ["By Löwdin's projections, As1's p orbital along the axis of Vzz holds 1.25 electrons, and the two across it 1.16 each on average; As2's p orbital along the axis of Vzz holds 1.17 electrons, and the two across it 1.28 each on average. These counts move charge from anions to cations, so they compare only between sites with like neighbours, and to about 0.03 electron. In our tests an imbalance of under 0.2 electron followed the gradient poorly.", "At Mn and Rh, a coarser mesh of k-points may change the gradient by up to a quarter, or by 0.04 × 10²¹ V/m² where it is small.", "Where the asymmetry is near 1, Vzz's sign and axis say little."]}, "run_times": {"this_property": ["r²SCAN single point with electric field gradients, 2 runs (16 atoms, spin-polarised): 62 s (360 k-points) and 1.7 min (756 k-points) on 16 vCPUs (AMD EPYC).", "r²SCAN single point (16 atoms, 336 k-points, spin-polarised): 81 s on 16 vCPUs (AMD EPYC).", "Together these used 66 vCPU-minutes."]}}